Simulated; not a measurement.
{"formula": "Ba2NiBi5", "space_group": "I4mm", "property": "Bader charges", "method": {"name": "r²SCAN+rVV10, with Bader's analysis of the density", "program": "our DFT code", "known_error": "In our tests on over 100 crystals, our DFT code's and VASP's mean charges of an element differed by 0.01 e in the median, and by about 0.3 e at most, in perchlorates, where our DFT code's match a calculation with all the electrons."}, "notes": ["Sites are numbered by element in the order of the structure's list, and are given only where an element's atoms differ by 0.05 e or more.", "A Bader charge is not an oxidation state: in a salt it's usually smaller, and in an alloy it also counts how the atoms share the space.", "Our own script averages the atoms' charges, and gives any maximum of the density on a bond between two like atoms of a non-metal or metalloid to those atoms.", "Electrons between the atoms, as in an electride, count as an atom's unless the density has a maximum there.", "The values leave out spin–orbit coupling."], "structure": {"cell": {"a": 7.071, "c": 10.81}, "sites": [["Ba", "4b", 0, 0.5, 0], ["Ni", "2a", 0, 0, 0.1989], ["Bi", "2a", 0, 0, 0.458], ["Bi", "8c", 0.2446, 0.2446, 0.7474]], "relaxed_in": "r²SCAN+rVV10", "starting_structure": "a calculated one from the Alexandria database"}, "values": {"mean_charges_e": {"Ba": 1.23, "Ni": -0.32, "Bi": -0.43}, "charges_of_unlike_sites_e": {"Bi1": -0.37, "Bi2": -0.44}, "mean_basin_volumes_Å3": {"Ba": 29.1, "Ni": 21.3, "Bi": 38.1}}, "ground_state": {"method": "r²SCAN+rVV10", "program": "our DFT code", "energy_above_hull_meV_per_atom": 137, "magnetic_order": "none"}, "run_times": {"this_property": ["Our DFT code, r²SCAN+rVV10 single point with Bader charges (8 atoms, 7×7×7 k-mesh): 38 s on 4 vCPUs (AMD EPYC)."]}}